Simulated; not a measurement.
{"material": "amorphous Ta₄₈Hf₄₀Si₁₂ oxide", "family": "amorphous high-κ oxides", "design": {"base": "Ta", "second": "Hf", "second_percent": 40, "third": "Si", "third_percent": 12, "fourth": null, "fourth_percent": 0, "nitrogen": 0}, "nominal_atomic_percent": {"Hf": 12.35, "O": 69.14, "Si": 3.7, "Ta": 14.81}, "method": "One cell of this glass, which learned potentials quenched from the melt and DFT then relaxed. One cell's values scatter about the glass's. Springs kept the hot anions from pairing. So fast a quench leaves more disorder than a real glass has, and the composition may really crystallise or unmix. VASP then calculated the cells in r²SCAN+rVV10 at one k-point, without spin. A learned potential proposes how the ions follow a strain or a field, and directions in which it slides are pinned. That can leave one cell's modulus a fifth too high. The moduli are Voigt's averages, an upper bound. Neighbours are counted within 1.32 times the cation's usual distance to its three nearest anions, and their means are over the cations. The mean bond length averages each kind of bond's median. The formation energy is from the elements' crystals and molecules, with no correction. The electrons' responses are plain r²SCAN's. The spectrum is of independent electrons on a finer mesh, with the empty bands raised by HSE06's shift. Tauc's line is fitted where α is 30,000 to 200,000 per cm, and no gap is given where it ends well below the cells' lowest transitions. The index is at 633 nm, from ε∞ in a finite field, with that spectrum's dispersion.", "check_against_measurements": {"summary": "Against measurements on dense films and bulk glasses of oxides and oxynitrides, this method's mean error, and its root-mean-square error in a change, were: density 1% low and 5% (45 cases); Young's modulus 18% low and 21% (29 cases); index 1% high and 3% (34 cases); dielectric constant κ 3% low and 37% (76 cases); Tauc gap 13% low and 23% (31 cases, and 1 with no value). Over amorphous materials of all sorts, they were 1% high and 2% for 50 bond lengths, and 1% high and 13% for 53 coordination numbers. No formation energy or thermal conductivity was compared.", "properties": {"density": {"bar": "met", "least_change_taken_as_resolved": "12%"}, "Young's modulus": {"bar": "missed, with an error in a change of 21% (23% among films), against a bar of 11% and 64% for predicting no change", "least_change_taken_as_resolved": "26%"}, "refractive index": {"bar": "missed, with an error in a change of 4.1% among films, against a bar of 3.5% and 19% for predicting no change", "least_change_taken_as_resolved": "7%"}, "dielectric constant κ": {"bar": "missed, with an error in a change of 37% (45% among films), against a bar of 15% and 90% for predicting no change", "least_change_taken_as_resolved": "57%"}, "Tauc gap": {"bar": "missed, with an error in a change of 23%, against a bar of 9% and 39% for predicting no change", "least_change_taken_as_resolved": "26%"}, "mean bond length": {"bar": "missed, with an error in a change of 2.7% among films, against a bar of 2% and 22% for predicting no change", "least_change_taken_as_resolved": "4%"}, "mean coordination number": {"bar": "missed, with an error in a change of 13% (15% among films), against a bar of 10% and 69% for predicting no change", "least_change_taken_as_resolved": "17%"}}}, "atoms_in_the_cell": {"Hf": 12, "O": 67, "Si": 4, "Ta": 14}, "density_g_per_cm3": 7.654, "youngs_modulus_gpa": 108.621, "mean_coordination": 5.767, "mean_bond_length_angstrom": 2.001, "formation_energy_ev_per_atom": -3.271, "static_dielectric_constant": 15.119, "refractive_index": 2.017, "tauc_gap_ev": 5.052, "bulk_modulus_gpa": 80.274, "shear_modulus_gpa": 42.614, "electronic_dielectric_constant": 3.935, "hse06_gap_between_levels_at_gamma_ev": 4.763, "failures": [], "structure_from_the_learned_potential": {"cubic_cell_side_angstrom": 10.902, "positions_angstrom": {"Hf": [[6.773, 1.692, 5.99], [9.767, 1.391, 2.94], [9.1, 4.161, 5.849], [3.331, 0.699, 10.594], [6.652, 10.592, 3.482], [10.785, 9.64, 4.571], [2.22, 4.028, 2.363], [3.212, 7.941, 0.093], [7.181, 3.845, 3.393], [1.357, 4.62, 6.508], [7.929, 0.105, 0.391], [4.385, 1.783, 2.664]], "O": [[6.358, 6.664, 2.279], [1.087, 4.835, 3.901], [5.521, 6.061, 8.044], [2.0, 5.302, 0.724], [6.407, 8.606, 4.301], [7.821, 0.958, 2.329], [8.167, 0.244, 9.187], [10.541, 5.587, 5.902], [3.131, 2.851, 3.655], [8.314, 4.223, 1.773], [9.548, 9.513, 0.246], [2.878, 0.402, 1.716], [4.686, 10.716, 3.34], [7.255, 6.697, 6.201], [6.834, 9.375, 7.505], [7.932, 6.944, 0.325], [8.741, 5.339, 4.159], [8.798, 1.874, 6.823], [9.031, 8.668, 8.612], [0.331, 7.728, 4.118], [3.189, 6.203, 9.535], [4.694, 3.906, 6.879], [5.798, 3.319, 1.93], [1.729, 10.235, 3.986], [7.085, 9.534, 1.754], [5.189, 0.976, 0.698], [9.71, 1.135, 0.798], [10.216, 6.593, 10.058], [3.562, 8.333, 4.216], [10.721, 4.329, 10.83], [8.52, 4.332, 7.709], [1.576, 9.448, 6.585], [6.1, 1.916, 4.005], [5.28, 4.604, 10.207], [7.391, 10.782, 5.315], [5.189, 7.218, 10.452], [7.189, 2.136, 10.576], [0.334, 0.727, 7.345], [4.545, 8.262, 1.822], [4.067, 8.521, 7.401], [2.175, 6.431, 6.565], [1.534, 1.606, 10.394], [5.822, 5.215, 4.175], [4.287, 2.197, 9.456], [1.132, 4.704, 8.47], [4.506, 6.596, 5.511], [6.92, 9.319, 10.23], [4.842, 1.108, 6.314], [10.842, 3.096, 6.117], [8.131, 4.363, 10.064], [6.531, 2.295, 7.934], [7.028, 3.805, 5.646], [9.214, 8.794, 5.613], [9.912, 2.307, 9.328], [10.208, 6.103, 1.971], [9.885, 10.291, 3.008], [2.041, 8.592, 1.619], [0.446, 2.67, 2.029], [2.408, 2.863, 6.773], [2.805, 0.491, 8.246], [1.365, 7.686, 10.115], [10.44, 0.82, 4.927], [3.549, 5.695, 2.803], [0.706, 9.874, 9.081], [3.529, 2.892, 1.026], [8.792, 2.73, 4.154], [3.566, 9.677, 10.327]], "Si": [[7.704, 9.638, 8.828], [4.793, 5.95, 9.452], [1.461, 10.573, 7.814], [10.348, 1.569, 6.349]], "Ta": [[1.144, 5.721, 10.039], [9.013, 5.362, 0.473], [7.427, 8.541, 5.891], [2.983, 8.054, 6.14], [5.772, 5.347, 6.249], [6.455, 7.936, 0.889], [10.436, 8.599, 9.879], [4.796, 6.812, 3.477], [10.535, 6.043, 3.806], [5.473, 2.892, 0.096], [0.008, 2.385, 0.047], [3.955, 2.196, 7.5], [2.982, 9.687, 2.786], [8.155, 2.848, 8.815]]}}, "structure_relaxed_by_dft": {"cubic_cell_side_angstrom": 10.833, "positions_angstrom": {"Hf": [[6.733, 1.674, 5.914], [9.7, 1.435, 2.929], [8.977, 4.211, 5.863], [3.317, 0.571, 10.496], [6.575, 10.533, 3.442], [10.743, 9.617, 4.543], [2.189, 4.103, 2.307], [3.136, 7.727, 0.172], [7.121, 3.85, 3.363], [1.392, 4.558, 6.356], [7.904, 0.08, 0.413], [4.304, 1.815, 2.662]], "O": [[6.345, 6.577, 2.286], [1.108, 4.81, 3.983], [5.599, 6.152, 7.985], [2.094, 5.532, 0.71], [6.329, 8.528, 4.257], [7.766, 0.964, 2.311], [8.102, 0.256, 9.125], [10.455, 5.602, 5.904], [3.087, 2.951, 3.637], [8.344, 4.131, 1.798], [9.49, 9.428, 0.252], [2.807, 0.429, 1.678], [4.613, 10.663, 3.305], [7.293, 6.613, 6.128], [6.757, 9.307, 7.442], [7.913, 6.852, 0.347], [8.672, 5.323, 4.127], [8.71, 1.837, 6.831], [8.977, 8.614, 8.521], [0.42, 7.716, 4.113], [3.195, 6.074, 9.348], [4.617, 3.958, 6.942], [5.736, 3.333, 1.921], [1.744, 10.262, 3.987], [7.061, 9.457, 1.755], [5.101, 0.974, 0.725], [9.643, 1.139, 0.786], [10.184, 6.522, 9.987], [3.515, 8.316, 4.194], [10.806, 4.296, 10.8], [8.26, 4.276, 7.689], [1.493, 9.401, 6.519], [6.039, 1.88, 3.939], [5.327, 4.536, 10.025], [7.351, 10.687, 5.259], [5.129, 7.086, 10.447], [7.106, 2.099, 10.509], [0.354, 0.778, 7.322], [4.536, 8.21, 1.841], [3.989, 8.527, 7.388], [2.16, 6.383, 6.528], [1.539, 1.515, 10.302], [5.747, 5.185, 4.177], [4.223, 2.146, 9.42], [1.107, 4.617, 8.335], [4.508, 6.631, 5.513], [6.876, 9.231, 10.165], [4.783, 1.115, 6.174], [10.713, 3.126, 6.108], [8.224, 4.249, 10.045], [6.397, 2.2, 7.868], [6.924, 3.764, 5.6], [9.166, 8.719, 5.525], [9.877, 2.304, 9.231], [10.241, 6.011, 1.997], [9.878, 10.267, 2.955], [1.972, 8.495, 1.634], [0.443, 2.67, 2.024], [2.404, 2.794, 6.686], [2.834, 0.432, 8.176], [1.399, 7.634, 9.892], [10.349, 0.844, 4.913], [3.493, 5.714, 2.832], [0.692, 9.845, 9.041], [3.466, 2.987, 1.03], [8.676, 2.706, 4.205], [3.537, 9.484, 10.319]], "Si": [[7.641, 9.571, 8.757], [4.802, 5.904, 9.332], [1.447, 10.511, 7.761], [10.265, 1.591, 6.338]], "Ta": [[1.185, 5.666, 9.875], [9.038, 5.299, 0.503], [7.384, 8.473, 5.836], [2.939, 8.019, 6.106], [5.741, 5.324, 6.232], [6.419, 7.853, 0.891], [10.377, 8.526, 9.797], [4.78, 6.815, 3.486], [10.491, 6.04, 3.856], [5.383, 2.879, 0.094], [0.04, 2.341, 0.022], [3.952, 2.153, 7.447], [2.935, 9.643, 2.752], [8.063, 2.73, 8.776]]}}, "run_times": ["melt and quench on the learned potential PET-MAD-S 1.6, 6 runs (97 to 104 atoms): 7,212 to 8,776 s each on 4 vCPUs (AMD EPYC).", "r²SCAN+rVV10 relaxation in VASP, 6 runs (97 to 104 atoms): 458 to 3,772 s each on 16 vCPUs (AMD EPYC, Intel Xeon).", "r²SCAN response to a field in VASP, 4 runs (97 to 104 atoms): 937 to 4,345 s each on 16 vCPUs (AMD EPYC, Intel Xeon).", "r²SCAN response to a field in VASP (again, by damped steps, as the Born charges had missed their sum rule), 2 runs (97 to 104 atoms): 2,026 to 3,467 s each on 16 vCPUs (AMD EPYC).", "r²SCAN+rVV10 force constants in VASP, 4 runs (97 to 104 atoms): 519 to 882 s each on 16 vCPUs (AMD EPYC, Intel Xeon).", "r²SCAN+rVV10 elastic constants in VASP, 6 runs (97 to 104 atoms): 806 to 1,398 s each on 16 vCPUs (AMD EPYC, Intel Xeon).", "HSE06 levels in VASP, 4 runs (97 to 104 atoms): 212 to 348 s each on 16 vCPUs (AMD EPYC, Intel Xeon).", "r²SCAN optical spectrum in VASP, 4 runs (97 to 104 atoms): 492 to 811 s each on 16 vCPUs (AMD EPYC, Intel Xeon)."]}